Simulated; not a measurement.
{"formula": "CuTaS2", "space_group": "P6_3mc", "property": "optical response and colour of a metal", "method": {"name": "r²SCAN", "program": "dft", "known_error": "In our tests on 21 metals, its reflectance near 633 nm missed the measured one by 4 percentage points in the median, but by 19 to 28 in copper, TiN and AuAl₂, and in an earlier test by 38 in VN."}, "notes": ["The spectrum is that of independent particles, without local fields or spin–orbit coupling. The free electrons' damping isn't calculated, but taken as 0.1 eV. The transitions between bands are smeared by 0.1 eV, and their lifetimes, which would smooth peaks and dips, are left out.", "A reflectance is a flat surface's at normal incidence, and the colour is that of its mirror reflection in daylight. They and ε are means over polarisations. The film is free-standing and has that mean ε, and the sunlight is AM1.5G. The sphere is far smaller than the wavelength, and a value for a range is a mean over photon energy. The dip is the lowest clear local minimum from 390 to 750 nm, and its place is only rough.", "r²SCAN puts the filled d bands of Cu too high, so any transitions from them begin too low, in a true metal by some tenths of an eV.", "The remaining notes are on the crystal's structure and ground state.", "r²SCAN puts Cu's and Ag's filled d levels too high, so such a compound's gap is typically 0.6 to 1.1 eV too narrow, and can close."], "caution": "Some of these results are doubtful; see the notes after them.", "structure": {"cell": {"a": 3.363, "c": 13.221}, "sites": [["Cu", "2b", "1/3", "2/3", 0], ["Ta", "2b", "1/3", "2/3", 0.2181], ["S", "2b", "1/3", "2/3", 0.597], ["S", "2b", "1/3", "2/3", 0.8344]], "relaxed_in": "r²SCAN", "starting_structure": "a calculated one from the Alexandria database"}, "values": {"unscreened_plasma_energy_of_free_electrons_eV": null, "polarisation_of_plasmon_and_onset": "none, as they are those of the mean ε", "lowest_plasmon_eV": null, "interband_onset_eV": 1.18, "reflectance_percent": {"450 nm": 37, "550 nm": 43, "633 nm": 44, "650 nm": 45}, "permittivity_at_633_nm": {"ε1": 14, "ε2": 16}, "dip_in_reflectance": {"wavelength_nm": 400, "reflectance_percent": 31}, "interband_ε2": {"0.5 eV": 0.0, "0.75 eV": 0.0, "1 eV": 0.01, "1.25 eV": 2.2, "1.5 eV": 6.1, "2 eV": 16, "3 eV": 7.6, "5 eV": 9.0}, "colour_CIELAB": {"L*": 71, "a*": -2, "b*": 7, "C*": 7}, "sunlight_absorbed_by_an_opaque_piece_percent": 59, "daylight_through_a_10_nm_film_percent": 30, "width_of_hyperbolic_range_eV": 0.0, "absorption_of_a_small_sphere_in_water_um2_per_um3": {"400 to 700 nm": 11, "700 to 1350 nm": 0.97}, "mean_interband_ε2_from_800_to_2500_nm": 1.5}, "ground_state": {"method": "r²SCAN", "program": "dft", "energy_above_hull_meV_per_atom": 52, "magnetic_order": "none"}, "notes_on_the_results": {"notes": ["In this method it is a semimetal, whose few free carriers depend on how the Fermi level is smeared. Their plasma energy comes out about 0.4 eV, which is too rough to count as a value, and the plasmon gets none either.", "Up to 8 eV, the mean ε₂ of the transitions between bands has local peaks of 17 at 1.9 eV and 15 at 4.3 eV. It first reaches 1 at 1.18 eV.", "At 633 nm, by axis, ε is 16 + 20i across c and 9.9 + 8.0i along c. Depending on the polarisation, it reflects 49% across c and 34% along c, a contrast of 15 points.", "Between 0.5 and 5 eV, a small sphere of it in water absorbs with its most prominent peak at 2.92 eV, where its cross-section for each volume is 16 μm² per μm³ and ε is 4.2 + 8.6i for the polarisation that absorbs most. By 5 eV that cross-section has risen further, to 40. The sphere's plasmon needs ε₁ near −3.5 and a small ε₂.", "From 7.35 eV to 8 eV, the highest that is looked at, ε₁ is negative for one polarisation and positive for another. But to count as hyperbolic it has to be larger in size than ε₂ in both, and no such range is 0.05 eV wide. Within that stretch it comes nearest at 7.82 eV, where ε is 1.0 + 7.8i across c and −1.3 + 9.7i along c."]}, "run_times": {"this_property": ["r²SCAN single point with independent-particle optics (8 atoms, 676 k-points, 94 bands, k·p interpolation between the k-points): 98 s on 4 vCPUs (Intel Xeon)."]}}